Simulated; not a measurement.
{"formula": "ZrPt5Al", "space_group": "P4/mmm", "property": "electric field gradients and quadrupole couplings", "method": {"name": "r²SCAN", "program": "dft", "known_error": "These runs use's own PAW data, which differ from the ground state's."}, "notes": ["The gradients are for atoms at rest. Vzz is the tensor's principal value of largest size. A coupling is the size of eQVzz/h, for the isotope's tabulated quadrupole moment Q (Stone, IAEA, INDC(NDS)-0833, 2021). A site's number counts its element's sites in the structure's order.", "Spin–orbit coupling is left out, which can move the gradients at and beside Pt. In our tests it moved some heavy elements' by next to nothing, and Bi's in Bi₂Se₃ by over half."], "caution": "Some of these results are doubtful; see the notes after them.", "values": {"sites": {"Zr": {"Vzz_1e21_V_per_m2": -2.39, "asymmetry": 0.0, "isotope": "91Zr", "quadrupole_coupling_size_MHz": 10.2, "highest_NQR_line_MHz": 3.05}, "Pt1": {"Vzz_1e21_V_per_m2": -17.2, "asymmetry": 0.0, "Vzz_axis": "along c"}, "Pt2": {"Vzz_1e21_V_per_m2": -9.58, "asymmetry": 0.4, "Vzz_axis": "at right angles to c"}, "Al": {"Vzz_1e21_V_per_m2": 0.2, "asymmetry": 0.0, "isotope": "27Al", "quadrupole_coupling_size_MHz": 0.707, "highest_NQR_line_MHz": 0.212}}}, "structure": {"cell": {"a": 4.004, "c": 7.091}, "sites": [["Zr", "1a", 0, 0, 0], ["Pt", "1c", 0.5, 0.5, 0], ["Pt", "4i", 0, 0.5, 0.2848], ["Al", "1d", 0.5, 0.5, 0.5]], "relaxed_in": "r²SCAN", "starting_structure": "a calculated one from the Alexandria database"}, "ground_state": {"method": "r²SCAN", "program": "dft", "energy_above_hull_meV_per_atom": 13, "magnetic_order": "none"}, "notes_on_the_results": {"notes": ["By Löwdin's projections in the DFT code, Pt1's d orbitals hold 9.02 electrons, and dxy + dx²−y² − (dxz + dyz)/2 − dz² is −0.02, with z along the axis of Vzz; Pt2's d orbitals hold 9.02 electrons, and dxy + dx²−y² − (dxz + dyz)/2 − dz² is +0.05, with z along the axis of Vzz. These counts move charge from anions to cations, so they compare only between sites with like neighbours, and to about 0.03 electron. A positive imbalance makes Vzz more positive, but uneven p orbitals, which aren't counted, often outweigh it.", "The gradient at Pt1 and Pt2 is what is left of large parts that cancel.", "At Zr and Al, a coarser mesh of k-points may change the gradient by up to a quarter, or by 0.04 × 10²¹ V/m² where it is small.", "We haven't compared a gradient at Pt1 and Pt2 with measurement, so the known error doesn't cover it."]}, "run_times": {"this_property": ["r²SCAN single point with electric field gradients (7 atoms, 3,200 k-points): 28 s on 4 vCPUs (Intel Xeon).", "r²SCAN single point with electric field gradients on a coarser k-mesh as a check (7 atoms, 1,536 k-points): 22 s on 4 vCPUs (Intel Xeon).", "r²SCAN single point (7 atoms, 720 k-points): 19 s on 4 vCPUs (Intel Xeon).", "Together these used 4.6 vCPU-minutes."]}}